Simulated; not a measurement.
{"formula": "Ta3Nb2V", "space_group": "C2/m", "property": "electric field gradients and quadrupole couplings", "method": {"name": "r²SCAN", "program": "dft", "known_error": "In our tests on 74 crystals, none a known magnet or with a U, 83 quadrupole couplings lay typically 10% from the measured ones, but small ones can be far off, and in four salts with nearly degenerate d orbitals Fe's Mössbauer splittings were mostly 1.6 to 3 times too large."}, "notes": ["The gradients are for atoms at rest. Vzz is the tensor's principal value of largest size. A coupling is the size of eQVzz/h, for the isotope's tabulated quadrupole moment Q (Stone, IAEA, INDC(NDS)-0833, 2021). A site's number counts its element's sites in the structure's order.", "Spin–orbit coupling is left out, which can move the gradients at and beside Ta. In our tests it moved some heavy elements' by next to nothing, and Bi's in Bi₂Se₃ by over half.", "The gradients are those of the magnetic state, whose order, uneven filling of the orbitals or slight distortion can give a site a gradient or an asymmetry that the structure's symmetry forbids. Where it makes a site's atoms differ, the largest is given. An NQR line leaves out the hyperfine field of that order, which would split it.", "The remaining notes are on the crystal's structure and ground state.", "r²SCAN can give a metal moments that are too large, or that the real one lacks, and can choose the wrong order."], "caution": "Some of these results are doubtful; see the notes after them.", "structure": {"cell": {"a": 16.547, "b": 3.277, "c": 9.252, "beta": 123.35}, "sites": [["Ta", "4i", 0.0842, 0, 0.2085], ["Ta", "4i", 0.2539, 0, 0.1285], ["Ta", "4i", 0.4168, 0, 0.0468], ["Nb", "4i", 0.2483, 0, 0.6235], ["Nb", "4i", 0.4202, 0, 0.5392], ["V", "4i", 0.0824, 0, 0.7101]], "relaxed_in": "r²SCAN", "starting_structure": "a calculated one from the Alexandria database"}, "values": {"sites": {"Ta1": {"Vzz_1e21_V_per_m2": 2.49, "asymmetry": 0.94, "isotope": "181Ta", "quadrupole_coupling_size_MHz": 191, "highest_NQR_line_MHz": 37.1}, "Ta2": {"Vzz_1e21_V_per_m2": 2.39, "asymmetry": 0.27, "isotope": "181Ta", "quadrupole_coupling_size_MHz": 183, "highest_NQR_line_MHz": 39.0}, "Ta3": {"Vzz_1e21_V_per_m2": 3.65, "asymmetry": 0.41, "isotope": "181Ta", "quadrupole_coupling_size_MHz": 279, "highest_NQR_line_MHz": 58.8}, "Nb1": {"Vzz_1e21_V_per_m2": -0.67, "asymmetry": 0.62, "Vzz_axis": "at 50° to its shortest bond (to Ta)", "isotope": "93Nb", "quadrupole_coupling_size_MHz": 5.21, "highest_NQR_line_MHz": 0.842}, "Nb2": {"Vzz_1e21_V_per_m2": -2.26, "asymmetry": 0.37, "Vzz_axis": "at 71° to its shortest bond (to V)", "isotope": "93Nb", "quadrupole_coupling_size_MHz": 17.5, "highest_NQR_line_MHz": 2.89}, "V": {"Vzz_1e21_V_per_m2": 0.32, "asymmetry": 0.96, "isotope": "51V", "quadrupole_coupling_size_MHz": 0.404, "highest_NQR_line_MHz": 0.078}}}, "ground_state": {"method": "r²SCAN", "program": "dft", "energy_above_hull_meV_per_atom": 50, "magnetic_order": "antiferromagnetic"}, "notes_on_the_results": {"notes": ["At Nb1, a coarser mesh of k-points changes the gradient by 22%.", "At Nb2, a coarser mesh of k-points changes the gradient by 6%.", "By Löwdin's projections, Nb1's d orbitals hold 4.45 electrons, and dxy + dx²−y² − (dxz + dyz)/2 − dz² is +0.02, with z along the axis of Vzz; Nb2's d orbitals hold 4.42 electrons, and dxy + dx²−y² − (dxz + dyz)/2 − dz² is +0.01, with z along the axis of Vzz. These counts move charge from anions to cations, so they compare only between sites with like neighbours, and to about 0.03 electron. A positive imbalance makes Vzz more positive, but uneven p orbitals, which aren't counted, often outweigh it.", "At Ta1, Ta2, Ta3 and V, a coarser mesh of k-points may change the gradient by up to a quarter, or by 0.04 × 10²¹ V/m² where it is small.", "Where the asymmetry is near 1, Vzz's sign and axis say little."]}, "run_times": {"this_property": ["r²SCAN single point with electric field gradients, 2 runs (24 atoms, spin-polarised): 1.8 min (216 k-points) and 17 min (490 k-points) on 16 vCPUs (AMD EPYC).", "r²SCAN single point (24 atoms, 216 k-points, spin-polarised): 2.8 min on 16 vCPUs (AMD EPYC).", "Together these used 5.7 vCPU-hours."]}}